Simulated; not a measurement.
{"formula": "C3HAg2N3O3", "space_group": "C2/c", "property": "refractive index and optical absorption", "method": {"name": "r²SCAN+rVV10 by independent particles, moved to HSE06's gap, without excitons, local fields, phonons or spin–orbit coupling", "program": "dft", "known_error": "In our tests on 54 crystals with direct gaps over 1.2 eV, it missed the refractive index measured below the gap by 3% on average, while Abbe numbers were about a quarter too high, and absorption near the edge was often only half the measured."}, "notes": ["Local fields, which are strong in a molecule or a molecular ion, would lower the index most along its bonds, and can halve the birefringence, though they hardly changed a carbonate's.", "The onsets share the error of HSE06's gap. In our tests on 80 compounds of Cu or Ag, HSE06 missed the measured gap by 0.35 eV on average, and was usually too narrow.", "Coordinates of k are in the reciprocal axes of the conventional cell.", "The remaining notes are on the crystal's structure and ground state.", "r²SCAN+rVV10 puts Cu's and Ag's filled d levels too high, so such a compound's gap is typically 0.6 to 1.1 eV too narrow, and can close."], "structure": {"cell": {"a": 12.666, "b": 12.972, "c": 6.404, "beta": 96.44}, "sites": [["Ag", "4a", 0, 0, 0], ["Ag", "4e", 0, 0.1807, 0.25], ["Ag", "8f", 0.0625, 0.4135, 0.5767], ["C", "8f", 0.1609, 0.1602, 0.6597], ["C", "8f", 0.1679, 0.3746, 0.1539], ["C", "8f", 0.2185, 0.0103, 0.2296], ["O", "8f", 0.083, 0.336, 0.0679], ["O", "8f", 0.0973, 0.2245, 0.5727], ["O", "8f", 0.199, 0.1043, 0.2126], ["N", "8f", 0.1423, 0.0581, 0.651], ["N", "8f", 0.1851, 0.4766, 0.1759], ["N", "8f", 0.246, 0.3078, 0.2323], ["H", "8f", 0.2318, 0.2296, 0.2235]], "relaxed_in": "r²SCAN+rVV10", "starting_structure": "a measured one from the Crystallography Open Database"}, "values": {"refractive_index_at_long_wavelengths": 1.98, "electronic_permittivity": 3.92, "refractive_index_at_589_nm": 2.04, "refractive_index_at_589_nm_by_polarisation": {"at 27° from c": 1.82, "at 33° from a": 2.13, "along b": 2.14}, "birefringence_at_long_wavelengths": 0.307, "birefringence_at_589_nm": 0.318, "abbe_number": 23, "onset_of_direct_absorption_at_1_per_μm_eV": 3.72, "onset_above_band_gap_eV": 0.04, "onset_of_direct_absorption_at_10_per_μm_eV": 3.73, "direct_absorption_at_589_nm_per_μm": 0, "efficiency_of_an_ideal_solar_cell_0.5_μm_thick_by_direct_absorption_percent": 0.5}, "ground_state": {"method": "r²SCAN+rVV10", "program": "dft", "energy_above_hull_meV_per_atom": 67, "magnetic_order": "none"}, "notes_on_the_results": {"notes": ["Every transition is moved up by 0.96 eV, which makes the least direct gap 3.72 eV, as in HSE06. The band gap in HSE06 is 3.67 eV, and without phonons nothing is absorbed between the two.", "The transition across r²SCAN+rVV10's least direct gap, at the zone-boundary point k = (0.5, 0.5, 0), is weak: its Kane energy 2|p|²/m is 0.76 eV, as a mean over polarisations. The first transition at that point whose mean Kane energy is 1 eV or more lies 2.24 eV higher. But absorption is strong just above that gap, so the transition across the least direct gap doesn't describe the edge.", "Some polarisation reaches 1 per μm at 3.72 eV, and at 4.15 eV all of them do, a spread of 0.43 eV. The first polarisation lies at 3° from c and the last along a, 81° apart.", "Up to 11 eV, the mean ε₂, smoothed by 0.1 eV, has peaks of 0.86 at 3.8 eV and 6.2 at 6.7 eV."]}, "run_times": {"this_property": ["HSE06 single point with band energies (48 atoms, 24 k-points, bands at 5 k-points): 41 s on 32 vCPUs (AMD EPYC).", "r²SCAN+rVV10 single point with independent-particle optics (48 atoms, 30 k-points, 15-point k-mesh for the optics, 291 bands, k·p interpolation between the k-points): 48 s on 16 vCPUs (AMD EPYC).", "r²SCAN+rVV10 single point with independent-particle optics (48 atoms, 30 k-points, 1 k-point for the optics, 69 empty bands): 33 s on 16 vCPUs (AMD EPYC).", "Together these used 43 vCPU-minutes."]}}